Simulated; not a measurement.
{"formula": "TiAu4", "space_group": "I4/m", "property": "core-level shift in X-ray photoemission", "of": {"line": "Ti 2p", "reference": "titanium, in space group 194"}, "method": {"name": "r²SCAN without spin–orbit coupling, with a core electron lifted to the Fermi level on one atom in a supercell of 40 atoms, and the valence electrons relaxed (ΔSCF), with collinear spins in the supercells of both the crystal and the reference. Our own script subtracts the reference crystal's result", "program": "VASP 6.6.1", "known_error": "Our only tests on magnets were ten lines of Fe, Co, Ni, NiO, Co₃Sn₂S₂, CuBi₂O₄ and VN (to which r²SCAN gives moments), of which divalent Cu's lay 1.5 eV below the measured one, and the others from 0.7 below to 0.4 above, while in ionic oxides without moments most lines were about 1 eV too high. Those tests allowed no spin in the references, or in crystals without moments."}, "notes": ["A positive shift is a higher binding energy than the reference's. The initial-state part is from the level's depth in the ground state, and the screening part is positive where the hole is screened less well than in the reference. Satellites, vibrations and surfaces are left out.", "The reference was calculated at its measured structure."], "caution": "Some of these results are doubtful; see the notes after them.", "values": {"binding_energy_from_the_fermi_level_eV": 454.06, "binding_energy_shift_eV": 0.26, "initial_state_part_eV": 1.24, "screening_part_eV": -0.98, "counted_from": "the Fermi level", "reference_counted_from": "the Fermi level"}, "structure": {"cell": {"a": 6.511, "c": 4.008}, "sites": [["Ti", "2a", 0, 0, 0], ["Au", "8h", 0.2061, 0.3949, 0]], "relaxed_in": "r²SCAN", "starting_structure": "a calculated one from the Materials Project"}, "ground_state": {"method": "r²SCAN", "program": "our DFT code", "energy_above_hull_meV_per_atom": 0, "magnetic_order": "antiferromagnetic"}, "notes_on_the_results": {"notes": ["The spins were started in the crystal's antiferromagnetic order. The calculated moment on Ti, if it is real, would split the line into a multiplet. That is left out, since the level is averaged over both spins, so a spectrum's tallest peak may lie elsewhere. The hole changes its atom's valence moment from 0.6 to 2.6 μB. A real line then has satellites, and this is the energy of its best screened part.", "In the reference, the hole changes its atom's moment from 0.0 to 2.2 μB, which is part of the screening there.", "The level's depth is from the crystal's own cell, and the screening part from two runs of the supercell with the same settings, with the hole and without. There the hole's atom is a species of its own, and the others may have softer PAW files. In the reference, the hole's atom was started with 2 μB, which lasts only with the hole, and the energy with the hole was minimised directly, since mixing can lose that moment. A moment can lower a hole's energy by tenths of an eV, so this shift shouldn't be set beside one that was calculated without spin. No other start or filling of the orbitals was tried. With the hole, the reference's other atoms take moments of up to 0.4 μB, so its energy may depend somewhat on the supercell's size.", "The remaining notes are on the crystal's structure and ground state.", "Learned potentials relaxed some other structures of this formula and put them higher, and DFT didn't calculate them, so one may still be lower.", "Only some starts reach its moments, and DFT often gives such a metal moments that the real one lacks, so this one's may not be real."]}, "run_times": {"this_property": ["VASP, r²SCAN ground state with its core levels, 2 runs: 37 s (2 atoms, 6,776 k-points) and 13 min (10 atoms, 504 k-points, spin-polarised) on 16 vCPUs (AMD EPYC).", "VASP, r²SCAN ΔSCF core-level binding energy from a ground state and a core-hole run, 2 runs (spin-polarised): 47 min (36 atoms, 4×4×4 k-mesh) and 55 min (40 atoms, 32 k-points) on 16 vCPUs (AMD EPYC).", "Together these used 31 vCPU-hours.", "Its runs, timed or not, include those on its reference."]}}